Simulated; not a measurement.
{"formula": "Fr6Po2O", "space_group": "P-3m1", "property": "orbital make-up of the electronic states", "method": {"name": "r²SCAN+rVV10, with Löwdin's projections of the states", "program": "our DFT code", "known_error": "In our tests on 61 crystals, our DFT code and VASP agreed within 0.05 eV on a centre and 1 point on a share nine times in ten, but another choice of orbitals often changes a share by 10 to 60% of itself, and typically moves a centre by 0.1 eV, or by 0.3 for an early metal's d and 0.7 for a metal's p."}, "notes": ["Our DFT code projects the states on free atoms' orbitals, made orthogonal by Löwdin's method, and our own script averages over energy, so counts and shares are approximate.", "A shell's centre is the mean energy of the middle 80% of its filled states, over all its element's atoms, and its marks are the means around their 10% and 90% points. Its count includes its share of the bonds, so a formally empty shell has one too.", "What a shell has below the lowest energy that is counted, as in the 2s bands of N, O and F, is left out, so its count can be short.", "Energies are from the valence-band top, and states are counted down to −12 eV. A shell may have gaps between its marks, so its centre is a mean and needn't be a level. Weight in a distant band can pull a mark far out, and the centre too.", "The shares of the highest filled and the lowest empty state are means over any states that are degenerate with them. Those within 0.3 eV can differ, since a flatter band nearby can outweigh that state.", "These states are calculated without spin–orbit coupling, which would split Po 6p.", "The remaining notes are on the crystal's structure and ground state.", "Nearly all the compounds of Fr and Po from which the hull is built are copies of like elements' compounds, so a missing competing phase is likelier than usual.", "Without spin–orbit coupling, the gap in r²SCAN+rVV10 of a compound of Pb, Bi or Po can be far wider than the real one, as it is in PbTe and Bi₂Te₃.", "With spin–orbit coupling a gap in r²SCAN+rVV10 is usually too narrow, so it needn't be nearer the real one than the gap without."], "caution": "Some of these results are doubtful; see the notes after them.", "structure": {"cell": {"a": 8.371, "c": 6.764}, "sites": [["Fr", "6i", 0.1688, 0.8312, 0.2347], ["Po", "2d", "1/3", "2/3", 0.7581], ["O", "1a", 0, 0, 0]], "relaxed_in": "r²SCAN+rVV10", "starting_structure": "a guess, made by putting other elements into another crystal's structure, with its cell estimated from like compounds, by learned potentials and a fit to DFT's volumes"}, "values": {"filled_shells": {"Po 6p": {"electrons_per_atom": 5.3, "centre_eV": -0.54, "lower_mark_eV": -0.9, "upper_mark_eV": -0.2}, "O 2p": {"electrons_per_atom": 5.4, "centre_eV": -0.3, "lower_mark_eV": -1.4, "upper_mark_eV": -0.1}}, "shares_within_0.3_eV_of_the_valence_band_top_percent": {"O 2p": 56, "Po 6p": 33, "the rest": 11}, "shares_within_0.3_eV_of_the_conduction_band_bottom_percent": {"Po 6p": 8, "O 2p": 1, "the rest": 91}, "shares_of_the_highest_filled_state_percent": {"Po 6p": 58, "O 2p": 33, "the rest": 9}, "shares_of_the_lowest_empty_state_percent": {"Po 6p": 3, "the rest": 97}}, "ground_state": {"method": "r²SCAN+rVV10", "program": "our DFT code", "energy_above_hull_meV_per_atom": 0, "magnetic_order": "none"}, "notes_on_the_results": {"notes": ["The rest of the states lies in shells that aren't named, such as most elements' outer s, or in no orbital, as between the atoms. At the conduction-band bottom it is so large that the named shells are a poor description. Most metals' empty p shells aren't projected on, so their neighbours' counts and shares take in part of that weight."]}, "run_times": {"this_property": ["Our DFT code, r²SCAN+rVV10 single point with density of states (9 atoms, 4×4×4 k-mesh, 8×8×8 k-mesh for the density of states): 52 s on 16 vCPUs (Intel Xeon)."]}}